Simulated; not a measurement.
{"formula": "SrCaTi2O6", "space_group": "Pmc2_1", "property": "spontaneous polarisation and its reversal", "method": {"name": "r²SCAN, by the Berry phase along a path from a relaxed non-polar structure, at 0 K", "program": "The DFT code, with our own scripts for that structure, the path, the branch and the barrier", "known_error": "In our tests on 22 ferroelectric phases, the polarisation at 0 K was typically 28% from the one measured at finite temperature and usually too high, by half or more in all five with barriers under 5 meV per atom. At worst it was 6.6 times the measured one in SrBi₂Ta₂O₉ and 3.5 times in Sn₂P₂S₆, or 1.9 and 2.3 times other published values, which we took up only after seeing those misses. No measurement tests the barrier or the field."}, "notes": ["The polarisation is the change from the reference, a non-polar structure halfway to the reversed crystal, on the one branch that the Berry phase follows over 6 points of a path from there to the crystal, which are interpolated and not relaxed. It is the charge that this route carries, and one that moves other atoms, or turns whole molecules, can give another size or the opposite sign.", "The reference was relaxed with its symmetry held, and is given with its own axes, origin and order of sites.", "The shifts of the crystal's sites run from the reference to the crystal, and are measured from the mean of the O atoms.", "The reference is the top of the path. Another route could be easier.", "The ideal field comes from the path's steepest slope of the energy against the polarisation, with the whole crystal turning over at once. Real crystals switch at far lower fields, by moving the walls between domains, if they don't break down first.", "Of four far references that were found, DFT was given only the two that a learned potential, PET-OMat, chose after relaxing each itself. No value here is the potential's.", "References were sought only in the crystal's primitive cell. An antipolar order that needs a larger cell wasn't tried, and could lie far lower, even below the crystal.", "The remaining notes are on the crystal's structure and ground state.", "The gap in r²SCAN is typically 20 to 30% too narrow, by our tests."], "caution": "Some of these results are doubtful; see the notes after them.", "structure": {"cell": {"a": 7.712, "b": 5.474, "c": 5.499}, "sites": [["Sr", "2a", 0, 0.2512, 0], ["Ca", "2b", 0.5, 0.2449, 0.0496], ["Ti", "4c", 0.255, 0.2541, 0.5239], ["O", "2a", 0, 0.2049, 0.5101], ["O", "2b", 0.5, 0.3168, 0.4894], ["O", "4c", 0.2286, 0.4738, 0.2286], ["O", "4c", 0.287, 0.0289, 0.783]], "relaxed_in": "r²SCAN", "starting_structure": "a calculated one from the Alexandria database"}, "values": {"spontaneous_polarisation_μC_per_cm2": 28.0, "switching_barrier_upper_bound_meV_per_atom": 3.3, "polar_well_depth_upper_bound_meV_per_atom": 3.3, "ideal_switching_field_upper_bound_MV_per_cm": 2.5, "its_components_along_the_axes_μC_per_cm2": {"c": 28.0}, "quanta_between_branches_μC_per_cm2": {"c": 38.0}, "shifts_along_the_polarisation_Å": {"Sr": -0.02, "Ca": 0.25, "Ti": 0.11, "O1": 0.03, "O2": -0.08, "O3": -0.14, "O4": 0.16}, "reference_band_gap_eV": 2.51, "reference_energy_above_the_crystal_meV_per_atom": 3.3, "reference_structure": {"space_group": "Pmma", "cell": {"a": 5.472, "b": 7.7, "c": 5.491}, "sites": [["Sr", "2e", 0.25, 0, 0.2459], ["Ca", "2f", 0.25, 0.5, 0.257], ["Ti", "4k", 0.25, 0.2544, 0.7524], ["O", "2e", 0.25, 0, 0.6987], ["O", "2f", 0.25, 0.5, 0.822], ["O", "4g", 0, 0.224, 0], ["O", "4h", 0, 0.2895, 0.5]]}}, "ground_state": {"method": "r²SCAN", "program": "dft", "energy_above_hull_meV_per_atom": 13, "magnetic_order": "none"}, "notes_on_the_results": {"notes": ["The path has a gap at every point that was calculated.", "Another reference, in space group P4/mbm, lies 9.9 meV per atom above the crystal. Its unrelaxed path's barrier is 9.9 meV per atom. It gives the same polarisation.", "The search went on to far references, which take a large shear, or a shift of over 1.2 Å for some atom or 0.56 Å as a root mean square. Their paths' values are printed only for comparison, since a real crystal may well not switch by so long a route.", "A far one, in space group P2_1/c, lies 718 meV per atom above the crystal. Its unrelaxed path's barrier is 718 meV per atom, and it carries 28.0 μC/cm².", "A far one, in space group C222_1, lies 439 meV per atom above the crystal. Its unrelaxed path's barrier is 1070 meV per atom, and it carries 104 μC/cm²."]}, "run_times": {"this_property": ["r²SCAN relaxation, 2 runs (20 atoms, 36 k-points): 14 s (5 steps) and 17 s (7 steps) on 4 vCPUs (Intel Xeon).", "r²SCAN relaxation, 4 runs (20 atoms): from 8 s (36 k-points, 2 steps) to 33 s (48 k-points, 15 steps) on 16 vCPUs (Intel Xeon), summing to 81 s.", "r²SCAN single point, 3 runs (20 atoms): from 18 s (108 k-points) to 40 s (200 k-points) on 4 vCPUs, summing to 79 s.", "r²SCAN single point (20 atoms, 150 k-points): 46 s on 16 vCPUs (Intel Xeon).", "r²SCAN single point with band energies, 3 runs (20 atoms): from 12 s (36 k-points, bands at 70 k-points) to 28 s (36 k-points, bands at 97 k-points) on 16 vCPUs (Intel Xeon), summing to 53 s.", "r²SCAN single point with band energies, 10 runs (20 atoms): from 9 s (36 k-points, bands at 17 k-points) to 43 s (36 k-points, bands at 25 k-points) on 4 vCPUs, summing to 3.5 min.", "r²SCAN single point with Berry-phase polarisation, 14 runs (20 atoms): from 30 s (100 k-points) to 76 s (180 k-points) on 4 vCPUs (Intel Xeon), summing to 12 min.", "r²SCAN single point with Berry-phase polarisation, 28 runs (20 atoms): from 13 s (5×5×5 k-mesh) to 43 s (180 k-points) on 16 vCPUs (Intel Xeon), summing to 11 min.", "The learned potential PET-OMat, screening of polarisation-switching paths (20 atoms, 4 paths): 31 s on 4 vCPUs (AMD EPYC).", "Together these used 5.0 vCPU-hours."]}}